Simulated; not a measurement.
{"material": "amorphous Hf₀.₈Si₀.₂O₁.₄₅N₀.₃₆ on monolayer MoTe₂", "family": "amorphous insulators on monolayer channels", "design": {"channel": "MoTe2", "host": "Hf", "guest": "Si", "share": 0.2, "nitrogen": 0.2}, "what": "one periodic stack of amorphous Hf₀.₈Si₀.₂O₁.₄₅N₀.₃₆ and monolayer MoTe₂, with two interfaces", "formula": "Hf40Mo12H8N18O77Si10Te24", "method": "A stack is periodic, with one perfect trigonal prismatic sheet of 12 formula units between the two faces of a film of the insulator. The film was melted and quenched alone by the learned potential PET-MAD, with every mass set to 25 u, and four hydrogens on each face, which extra anions balance (two H₂O in an oxide). Restraints kept it within 21 Å, the anions apart, and each hydrogen on an anion near its face. That potential, with D3's dispersion, laid the sheet on the film and set the stack's height. Then r²SCAN+rVV10 relaxed its atoms for up to about eight steps at Γ, and r²SCAN at one other k-point lined up the sheet and the film's middle by the potentials at their atoms. The insulator's edges are medians over 6 cells of the glass alone, which PET-MAD quenched and r²SCAN relaxed. They are from PBE0 with 1/ε∞ of exact exchange, in one snapshot of PET-MAD's zero-point and 300 K vibrations. The sheet is cut from the 2H crystal, as r²SCAN+rVV10 relaxes that. Its edges are the free sheet's in HSE06, each moved as spin–orbit coupling moves r²SCAN's. The code is our DFT code, but for the crystal, the spin–orbit shifts and the glass's ε∞, which are VASP's.", "check_against_measurements": {"summary": "This method failed its check, against 20 barriers for holes by photoemission on MoS₂ and WS₂ of one or more layers. A change of insulator was 1.31 eV off (root mean square), where 0.5 was allowed and predicting no change gives 1.28. The values were 1.0 eV off, and the worst, one each of TiO₂ and ZnO, 2.5 eV. Three changes of channel on silica were 0.95 eV off, against 0.57. Six conduction edges by internal photoemission were from 0.4 eV too low to 1.4 eV too high. These figures are from before hydrogen was tethered to the anions in the melt. The channel's gap, which the barrier for electrons subtracts, is unchecked, as are the density, the permittivity and the bonds.", "properties": {}}, "caveats": ["The barriers rest on the dipoles of the film's faces, which the potential and the assumed amount of hydrogen set, and the standard errors leave that out. The potential feels no long-range field, and nothing keeps a film unpolarised. So a stack's barriers are for the film's middle, between faces whose own can differ by 2 eV. An insulator that is grown on a sheet may meet it quite differently, and its screening of the sheet's gap isn't included.", "A stack has a gap if r²SCAN gives it over 0.3 eV at its one k-point. The others are averaged in, and the mean is unsound if they are the majority.", "By our own rule, a cell is partly crystallised if its cations' strongest Bragg peak is over half a perfect crystal's. Glassy ones have 0.15 to 0.4 of it, and some lie between.", "The hybrid's gaps of these glasses can miss those of real films by about 2 eV either way. Silica's is 9.9 eV against a measured 8.9 (Afanas'ev and Stesmans, 2000).", "The quick quench leaves defects in some films, such as molecules of water, or silicon with under four anions."], "this_stack": {"electron_barrier_ev": 1.669, "hole_barrier_ev": 2.25, "r2scan_gap_at_one_k_point_ev": 1.522}, "mean_of_all_stacks": {"electron_barrier_ev": 1.583, "hole_barrier_ev": 2.334, "percent_with_a_gap": 100.0}, "partly_crystallised": false, "strongest_bragg_peak_of_the_cations": 0.252, "closest_pair_across_without_hydrogen": {"atoms": "Te–O", "angstrom": 3.06}, "hydrogens_on_no_anion": 0, "oxygens_with_two_or_more_hydrogens": 0, "silicons_with_under_four_anions": 0, "quench_ps": 13.8, "structure_from_learned_potential": {"lattice_angstrom": [[12.271, 0.0, 0.0], [-6.135, 10.627, 0.0], [0.0, 0.0, 24.911]], "sites_fractional": [["Mo", 0.171, 0.6743, 0.072], ["Te", 0.8381, 0.3412, 0.0006], ["Te", 0.8365, 0.3389, 0.1449], ["Mo", 0.3378, 0.0075, 0.0705], ["Te", 0.0038, 0.6717, 0.9998], ["Te", 0.0058, 0.6764, 0.1443], ["Mo", 0.1707, 0.175, 0.0707], ["Te", 0.8355, 0.8386, 0.9988], ["Te", 0.8395, 0.8422, 0.1437], ["Mo", 0.3367, 0.5066, 0.0722], ["Te", 0.004, 0.1757, 0.9991], ["Te", 0.0044, 0.1731, 0.1434], ["Mo", 0.5045, 0.8415, 0.072], ["Te", 0.1697, 0.5064, 0.0004], ["Te", 0.1709, 0.508, 0.1443], ["Mo", 0.5036, 0.3409, 0.0712], ["Te", 0.171, 0.0077, 0.9985], ["Te", 0.1709, 0.0089, 0.1417], ["Mo", 0.673, 0.6743, 0.073], ["Te", 0.3375, 0.3417, 0.9991], ["Te", 0.3367, 0.3396, 0.1435], ["Mo", 0.8376, 0.0073, 0.0711], ["Te", 0.5064, 0.6738, 0.002], ["Te", 0.5043, 0.674, 0.144], ["Mo", 0.6708, 0.1746, 0.0718], ["Te", 0.3377, 0.8391, 0.9993], ["Te", 0.3382, 0.8422, 0.1435], ["Mo", 0.8393, 0.5071, 0.0734], ["Te", 0.5051, 0.1752, 0.9989], ["Te", 0.5028, 0.1748, 0.1426], ["Mo", 0.0039, 0.8405, 0.0707], ["Te", 0.6747, 0.5074, 0.0014], ["Te", 0.6701, 0.5057, 0.1444], ["Mo", 0.0037, 0.3406, 0.0727], ["Te", 0.6699, 0.0077, 0.9995], ["Te", 0.6713, 0.0078, 0.1436], ["N", 0.6235, 0.2747, 0.4791], ["O", 0.3841, 0.9957, 0.4537], ["Si", 0.5207, 0.2667, 0.5274], ["O", 0.5627, 0.0288, 0.3913], ["O", 0.0507, 0.9758, 0.6956], ["O", 0.9972, 0.6641, 0.7934], ["Hf", 0.9363, 0.5955, 0.6853], ["N", 0.2363, 0.9477, 0.2615], ["O", 0.357, 0.5733, 0.8983], ["O", 0.9968, 0.9501, 0.5953], ["N", 0.2363, 0.3652, 0.4885], ["Hf", 0.3749, 0.7055, 0.3488], ["O", 0.609, 0.3961, 0.8147], ["Si", 0.1492, 0.2139, 0.3516], ["N", 0.0953, 0.5012, 0.4273], ["Hf", 0.6904, 0.0103, 0.7153], ["Hf", 0.765, 0.802, 0.8467], ["O", 0.0953, 0.8823, 0.4531], ["Hf", 0.636, 0.0013, 0.5749], ["O", 0.6985, 0.2239, 0.816], ["O", 0.4043, 0.1311, 0.5447], ["O", 0.5396, 0.719, 0.3423], ["O", 0.8193, 0.2658, 0.4068], ["O", 0.0543, 0.0358, 0.8019], ["N", 0.467, 0.6781, 0.6302], ["Si", 0.7936, 0.3772, 0.3794], ["O", 0.0758, 0.9153, 0.3446], ["O", 0.1979, 0.9438, 0.7895], ["N", 0.3623, 0.0787, 0.3358], ["N", 0.411, 0.4174, 0.6305], ["O", 0.0579, 0.2716, 0.3381], ["Hf", 0.3103, 0.6684, 0.5823], ["N", 0.9414, 0.4077, 0.5243], ["O", 0.5963, 0.8195, 0.4489], ["O", 0.8312, 0.4215, 0.8762], ["O", 0.5285, 0.4874, 0.8981], ["Hf", 0.3501, 0.2093, 0.6811], ["Hf", 0.2663, 0.5495, 0.4682], ["O", 0.5845, 0.7165, 0.8577], ["O", 0.4936, 0.3801, 0.5067], ["O", 0.9597, 0.2211, 0.6606], ["Hf", 0.3243, 0.952, 0.7321], ["O", 0.5028, 0.965, 0.7316], ["Si", 0.4733, 0.5724, 0.8674], ["Hf", 0.773, 0.9629, 0.4749], ["O", 0.0469, 0.2126, 0.5679], ["N", 0.1894, 0.467, 0.5965], ["Hf", 0.6006, 0.4724, 0.6405], ["Si", 0.1971, 0.0162, 0.3127], ["O", 0.5982, 0.337, 0.5823], ["O", 0.9429, 0.9782, 0.4793], ["O", 0.7785, 0.4574, 0.7402], ["O", 0.8014, 0.9994, 0.3914], ["O", 0.9022, 0.4326, 0.3337], ["O", 0.2766, 0.2577, 0.7442], ["O", 0.3659, 0.1952, 0.4371], ["O", 0.5748, 0.4886, 0.4085], ["O", 0.085, 0.1187, 0.4038], ["Hf", 0.0646, 0.4367, 0.3521], ["Hf", 0.0673, 0.1734, 0.4846], ["O", 0.7984, 0.767, 0.4055], ["Si", 0.4348, 0.5489, 0.6665], ["O", 0.1875, 0.1335, 0.5197], ["O", 0.8435, 0.1228, 0.7617], ["O", 0.8239, 0.8331, 0.7731], ["Hf", 0.475, 0.8964, 0.4642], ["Hf", 0.7058, 0.2781, 0.6286], ["O", 0.574, 0.583, 0.6969], ["Hf", 0.244, 0.341, 0.5769], ["N", 0.2954, 0.0219, 0.6613], ["O", 0.6561, 0.0462, 0.4887], ["O", 0.1019, 0.7909, 0.7049], ["O", 0.1869, 0.6399, 0.5187], ["O", 0.4094, 0.6353, 0.5262], ["N", 0.7145, 0.6562, 0.604], ["O", 0.2061, 0.9117, 0.56], ["O", 0.7191, 0.2081, 0.7052], ["Hf", 0.097, 0.8835, 0.6288], ["Hf", 0.0143, 0.8607, 0.757], ["N", 0.4259, 0.4722, 0.8134], ["O", 0.3728, 0.8492, 0.3142], ["Hf", 0.9288, 0.3153, 0.7209], ["Hf", 0.2424, 0.0194, 0.4914], ["O", 0.0699, 0.2958, 0.7588], ["Hf", 0.2578, 0.4179, 0.7755], ["O", 0.3835, 0.2444, 0.8586], ["Hf", 0.6093, 0.2657, 0.7589], ["Hf", 0.4408, 0.782, 0.6964], ["Si", 0.3747, 0.9709, 0.2893], ["O", 0.8532, 0.9912, 0.8688], ["N", 0.709, 0.8907, 0.5514], ["N", 0.7768, 0.1995, 0.5771], ["O", 0.8603, 0.7076, 0.7094], ["N", 0.8087, 0.6676, 0.8613], ["O", 0.8262, 0.4845, 0.4264], ["O", 0.8348, 0.5836, 0.523], ["Si", 0.8387, 0.3092, 0.8428], ["Si", 0.8344, 0.6242, 0.586], ["O", 0.4015, 0.5545, 0.4198], ["Hf", 0.0034, 0.079, 0.6422], ["Hf", 0.7365, 0.7704, 0.6958], ["O", 0.5929, 0.9267, 0.6486], ["Hf", 0.1372, 0.6234, 0.7771], ["O", 0.3414, 0.5479, 0.714], ["O", 0.9024, 0.3948, 0.6503], ["O", 0.902, 0.2309, 0.8665], ["O", 0.2854, 0.3252, 0.3689], ["Hf", 0.9891, 0.3411, 0.5926], ["O", 0.1989, 0.198, 0.6378], ["Hf", 0.2572, 0.1358, 0.8031], ["O", 0.6405, 0.6332, 0.4915], ["Hf", 0.4965, 0.1568, 0.4094], ["O", 0.7312, 0.101, 0.2858], ["O", 0.3238, 0.8009, 0.6411], ["Hf", 0.6793, 0.4902, 0.4709], ["O", 0.221, 0.5626, 0.3191], ["O", 0.1737, 0.1357, 0.3035], ["N", 0.4466, 0.8831, 0.5461], ["O", 0.0593, 0.5305, 0.7127], ["Hf", 0.5994, 0.7063, 0.5562], ["O", 0.8947, 0.1606, 0.4809], ["O", 0.9307, 0.4001, 0.7942], ["Hf", 0.9781, 0.1523, 0.8155], ["O", 0.298, 0.7645, 0.7513], ["Hf", 0.9767, 0.9079, 0.4103], ["Hf", 0.3787, 0.9759, 0.5957], ["O", 0.6104, 0.8187, 0.7345], ["O", 0.7802, 0.4944, 0.6295], ["O", 0.1744, 0.2651, 0.8413], ["Hf", 0.0139, 0.5604, 0.483], ["O", 0.5532, 0.311, 0.684], ["O", 0.8166, 0.9549, 0.676], ["N", 0.9798, 0.6956, 0.6125], ["Hf", 0.7886, 0.2459, 0.4958], ["O", 0.6464, 0.293, 0.3632], ["Hf", 0.608, 0.6805, 0.4082], ["O", 0.3469, 0.7363, 0.4251], ["O", 0.2089, 0.5307, 0.8135], ["N", 0.4119, 0.1424, 0.7575], ["Hf", 0.7355, 0.0984, 0.3647], ["O", 0.5526, 0.1053, 0.6165], ["Hf", 0.8219, 0.5276, 0.8176], ["Hf", 0.381, 0.3755, 0.4367], ["O", 0.4975, 0.0493, 0.2519], ["Si", 0.4872, 0.3896, 0.8454], ["H", 0.7838, 0.0929, 0.2595], ["H", 0.4059, 0.1626, 0.3149], ["H", 0.1732, 0.8724, 0.2403], ["H", 0.5801, 0.0624, 0.2622], ["H", 0.2087, 0.2923, 0.8768], ["H", 0.816, 0.0239, 0.8936], ["H", 0.7925, 0.6345, 0.9001], ["H", 0.2905, 0.5622, 0.8731]]}, "structure_after_r2scan": {"lattice_angstrom": [[12.271, 0.0, 0.0], [-6.135, 10.627, 0.0], [0.0, 0.0, 24.911]], "sites_fractional": [["Mo", 0.191, 0.6859, 0.0688], ["Te", 0.8581, 0.3514, 0.9975], ["Te", 0.8564, 0.3502, 0.1429], ["Mo", 0.3586, 0.0186, 0.0677], ["Te", 0.0237, 0.6828, 0.9962], ["Te", 0.0256, 0.6873, 0.141], ["Mo", 0.1894, 0.1855, 0.0683], ["Te", 0.8553, 0.8492, 0.9957], ["Te", 0.8597, 0.8524, 0.141], ["Mo", 0.3569, 0.518, 0.0693], ["Te", 0.0236, 0.186, 0.9963], ["Te", 0.0233, 0.1829, 0.1416], ["Mo", 0.5235, 0.8512, 0.0693], ["Te", 0.188, 0.5161, 0.9979], ["Te", 0.1902, 0.5187, 0.1414], ["Mo", 0.5229, 0.3521, 0.0677], ["Te", 0.1912, 0.0193, 0.9956], ["Te", 0.1907, 0.0193, 0.1389], ["Mo", 0.6928, 0.685, 0.0698], ["Te", 0.3547, 0.352, 0.9964], ["Te", 0.3567, 0.3509, 0.1409], ["Mo", 0.8584, 0.0175, 0.0682], ["Te", 0.5265, 0.6851, 0.9988], ["Te", 0.5244, 0.6846, 0.1418], ["Mo", 0.6908, 0.1867, 0.0691], ["Te", 0.358, 0.8505, 0.996], ["Te", 0.3571, 0.8523, 0.1409], ["Mo", 0.8594, 0.5173, 0.0701], ["Te", 0.5252, 0.1864, 0.9955], ["Te", 0.5226, 0.1869, 0.1401], ["Mo", 0.0235, 0.8511, 0.0674], ["Te", 0.695, 0.5187, 0.9976], ["Te", 0.69, 0.5162, 0.1413], ["Mo", 0.0217, 0.3494, 0.0701], ["Te", 0.6902, 0.0188, 0.9972], ["Te", 0.6917, 0.0187, 0.1404], ["N", 0.6159, 0.2715, 0.4808], ["O", 0.379, 0.9942, 0.4572], ["Si", 0.5142, 0.2646, 0.5296], ["O", 0.5555, 0.0252, 0.3934], ["O", 0.0402, 0.9706, 0.6979], ["O", 0.9926, 0.6523, 0.7845], ["Hf", 0.9349, 0.5938, 0.688], ["N", 0.226, 0.9393, 0.2636], ["O", 0.369, 0.583, 0.8967], ["O", 0.9894, 0.947, 0.5963], ["N", 0.2291, 0.3612, 0.4877], ["Hf", 0.3682, 0.7029, 0.35], ["O", 0.6074, 0.3945, 0.8128], ["Si", 0.1426, 0.2088, 0.3527], ["N", 0.0872, 0.4968, 0.4286], ["Hf", 0.6829, 0.0053, 0.7163], ["Hf", 0.774, 0.8151, 0.8452], ["O", 0.0897, 0.8816, 0.4558], ["Hf", 0.6313, 0.9977, 0.5762], ["O", 0.7028, 0.2296, 0.8158], ["O", 0.3976, 0.1301, 0.5475], ["O", 0.5325, 0.7153, 0.3434], ["O", 0.8133, 0.2626, 0.4081], ["O", 0.0438, 0.0276, 0.805], ["N", 0.4622, 0.6753, 0.6312], ["Si", 0.7873, 0.3738, 0.3809], ["O", 0.0684, 0.9098, 0.3468], ["O", 0.1891, 0.9377, 0.7915], ["N", 0.3539, 0.0747, 0.3368], ["N", 0.408, 0.414, 0.6312], ["O", 0.0527, 0.2685, 0.3402], ["Hf", 0.3061, 0.6681, 0.5824], ["N", 0.9356, 0.4038, 0.5256], ["O", 0.5887, 0.8145, 0.4505], ["O", 0.833, 0.4302, 0.8746], ["O", 0.5348, 0.4874, 0.8962], ["Hf", 0.3455, 0.2033, 0.683], ["Hf", 0.2587, 0.5447, 0.4692], ["O", 0.5949, 0.7129, 0.854], ["O", 0.4834, 0.3751, 0.5082], ["O", 0.9568, 0.2194, 0.6617], ["Hf", 0.3102, 0.9394, 0.7332], ["O", 0.493, 0.9579, 0.7332], ["Si", 0.4792, 0.572, 0.8654], ["Hf", 0.766, 0.9588, 0.4752], ["O", 0.0414, 0.2097, 0.5688], ["N", 0.1868, 0.4618, 0.5959], ["Hf", 0.5986, 0.4708, 0.6438], ["Si", 0.1884, 0.0105, 0.3139], ["O", 0.5938, 0.3377, 0.5835], ["O", 0.9367, 0.9763, 0.4804], ["O", 0.7759, 0.4531, 0.7383], ["O", 0.7908, 0.9985, 0.392], ["O", 0.8954, 0.4307, 0.335], ["O", 0.2674, 0.2482, 0.7457], ["O", 0.3576, 0.1901, 0.4386], ["O", 0.5696, 0.486, 0.41], ["O", 0.0784, 0.1138, 0.405], ["Hf", 0.0566, 0.4325, 0.3533], ["Hf", 0.0601, 0.1703, 0.4862], ["O", 0.7907, 0.7677, 0.408], ["Si", 0.4289, 0.5446, 0.6666], ["O", 0.1834, 0.1346, 0.5226], ["O", 0.8381, 0.1203, 0.7623], ["O", 0.8152, 0.8406, 0.7702], ["Hf", 0.4678, 0.8921, 0.4657], ["Hf", 0.7015, 0.2766, 0.6293], ["O", 0.568, 0.5806, 0.6981], ["Hf", 0.2406, 0.3336, 0.5774], ["N", 0.2886, 0.0174, 0.6628], ["O", 0.6491, 0.0413, 0.4906], ["O", 0.099, 0.794, 0.705], ["O", 0.1785, 0.6356, 0.5201], ["O", 0.4032, 0.6329, 0.5267], ["N", 0.7107, 0.6553, 0.6066], ["O", 0.2015, 0.9113, 0.5617], ["O", 0.7117, 0.2029, 0.7056], ["Hf", 0.0911, 0.8825, 0.63], ["Hf", 0.0034, 0.8528, 0.7604], ["N", 0.4232, 0.4665, 0.8131], ["O", 0.3685, 0.8479, 0.3157], ["Hf", 0.9223, 0.3103, 0.721], ["Hf", 0.2372, 0.0195, 0.4934], ["O", 0.0648, 0.2922, 0.7592], ["Hf", 0.2541, 0.41, 0.7751], ["O", 0.3837, 0.2402, 0.8585], ["Hf", 0.6011, 0.2566, 0.7592], ["Hf", 0.4328, 0.7768, 0.6984], ["Si", 0.3671, 0.9676, 0.2901], ["O", 0.8465, 0.9983, 0.8702], ["N", 0.7034, 0.8868, 0.5524], ["N", 0.7716, 0.1957, 0.5784], ["O", 0.852, 0.7026, 0.7126], ["N", 0.8471, 0.7, 0.8498], ["O", 0.8196, 0.481, 0.4282], ["O", 0.8283, 0.5811, 0.5247], ["Si", 0.8423, 0.3166, 0.843], ["Si", 0.8303, 0.6228, 0.5878], ["O", 0.3944, 0.5508, 0.4209], ["Hf", 0.9974, 0.0747, 0.6443], ["Hf", 0.7301, 0.7683, 0.695], ["O", 0.585, 0.9253, 0.6496], ["Hf", 0.1297, 0.6055, 0.7779], ["O", 0.3354, 0.5417, 0.7145], ["O", 0.897, 0.3908, 0.651], ["O", 0.9063, 0.2391, 0.8662], ["O", 0.2806, 0.3185, 0.3692], ["Hf", 0.9881, 0.3402, 0.5936], ["O", 0.1939, 0.1934, 0.6393], ["Hf", 0.2506, 0.129, 0.8054], ["O", 0.6332, 0.6284, 0.4932], ["Hf", 0.4885, 0.1519, 0.4109], ["O", 0.7196, 0.0987, 0.2856], ["O", 0.3177, 0.7978, 0.6429], ["Hf", 0.6725, 0.4862, 0.4727], ["O", 0.2142, 0.5586, 0.3217], ["O", 0.1629, 0.1286, 0.3043], ["N", 0.4395, 0.8771, 0.548], ["O", 0.0618, 0.5252, 0.7104], ["Hf", 0.5931, 0.7027, 0.557], ["O", 0.8879, 0.1568, 0.4821], ["O", 0.935, 0.4065, 0.7939], ["Hf", 0.9741, 0.1517, 0.8161], ["O", 0.288, 0.7533, 0.7525], ["Hf", 0.971, 0.9051, 0.4123], ["Hf", 0.3738, 0.9738, 0.5973], ["O", 0.603, 0.8147, 0.7341], ["O", 0.7768, 0.4929, 0.6306], ["O", 0.1714, 0.2574, 0.8416], ["Hf", 0.0063, 0.5564, 0.4844], ["O", 0.5483, 0.3067, 0.6859], ["O", 0.8079, 0.9536, 0.6749], ["N", 0.9751, 0.6936, 0.6148], ["Hf", 0.7826, 0.2416, 0.4972], ["O", 0.6396, 0.2879, 0.3651], ["Hf", 0.5999, 0.6764, 0.4092], ["O", 0.3402, 0.7337, 0.4261], ["O", 0.2069, 0.5193, 0.8155], ["N", 0.4028, 0.1348, 0.7577], ["Hf", 0.7267, 0.0969, 0.3643], ["O", 0.547, 0.1049, 0.6165], ["Hf", 0.817, 0.5275, 0.8144], ["Hf", 0.3749, 0.3722, 0.4371], ["O", 0.4878, 0.0476, 0.2519], ["Si", 0.4856, 0.3854, 0.8451], ["H", 0.755, 0.0736, 0.257], ["H", 0.3981, 0.1603, 0.3175], ["H", 0.1633, 0.8636, 0.2425], ["H", 0.5714, 0.0637, 0.2629], ["H", 0.2027, 0.2884, 0.8773], ["H", 0.8066, 0.0298, 0.8943], ["H", 0.8875, 0.7004, 0.886], ["H", 0.2962, 0.5598, 0.8732]]}, "definitions": "The barrier for holes is the channel's valence edge less the insulator's, and that for electrons is the insulator's conduction edge less the channel's. By our own rule, the glass's valence edge passes over one filled level for every 20 anions, which in oxides usually puts it 0.2 to 0.7 eV under the highest, and with nitrogen can put it further. Its conduction edge passes over up to as many empty levels that are spread over fewer than ten atoms.", "run_times": ["r²SCAN and HSE06 on the channel in our DFT code, 2 runs (3 to 12 atoms): 17 to 235 s each on 16 vCPUs (AMD EPYC, Intel Xeon).", "melt, quench and vibrations of the glass with PET-MAD, 6 runs (99 atoms): 924 to 2,653 s each on 4 vCPUs (AMD EPYC, Intel Xeon).", "r²SCAN relaxation of the glass in our DFT code, 6 runs (99 atoms): 152 to 981 s each on 16 vCPUs (AMD EPYC, Intel Xeon).", "levels of the glass in our DFT code, once with HSE06 and twice with dielectric-dependent PBE0, 6 runs (99 atoms): 371 to 793 s each on 16 vCPUs (AMD EPYC, Intel Xeon).", "melt and quench of the film with PET-MAD, 16 runs (153 atoms): 933 to 1,965 s each on 4 vCPUs (AMD EPYC, Intel Xeon).", "relaxation of the sheet on the film with PET-MAD and D3, 16 runs (189 atoms): 370 to 1,001 s each on 4 vCPUs (AMD EPYC, Intel Xeon).", "r²SCAN+rVV10 relaxation of the stack in our DFT code, 16 runs (189 atoms): 131 to 478 s each on 16 vCPUs (AMD EPYC, Intel Xeon)."]}